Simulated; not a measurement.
{"formula": "CaAl2Si2O7(OH)2·H2O", "space_group": "Cmcm", "property": "the elastic constants, and the bulk, shear and Young's moduli", "method": {"name": "small strains, starting from the crystal as relaxed in LAK", "program": "VASP 6.6.1", "run_in": "LAK", "as_run": ["VASP strained the relaxed crystal, in LAK."], "in_general": "The cell is strained slightly along each independent direction, its atoms are relaxed, and the elastic constants are read from the stresses, in the ground state's own method and magnetic order. The moduli are Hill's means for a dense polycrystal at 0 K. They say how a perfect crystal gives at first, and nothing of when it yields or breaks. Our DFT code, VASP or ABINIT gives the forces and stresses, and our own scripts fit the constants to them. Outside our DFT code they also relax the atoms, and they correct VASP's stress for its cutoff."}, "notes": ["VASP strained the relaxed crystal, in LAK."], "caution": "Some of these results are doubtful; see the notes after them.", "values": {"bulk_modulus_in_GPa": null, "shear_modulus_in_GPa": null, "Young's_modulus_in_GPa": null}, "structure": {"cell": {"a": 5.843, "b": 8.841, "c": 13.174}, "sites": [["Ca", "4c", 0, 0.1655, 0.25], ["Al", "8d", 0.25, 0.25, 0], ["H", "8f", 0, 0.036, 0.5643], ["H", "8f", 0, 0.1658, 0.6889], ["Si", "8f", 0, 0.4833, 0.6331], ["O", "4c", 0, 0.4498, 0.25], ["O", "4c", 0, 0.8955, 0.25], ["O", "8f", 0, 0.1432, 0.5515], ["O", "8f", 0, 0.3598, 0.0659], ["O", "16h", 0.2279, 0.3825, 0.6153]], "relaxed_in": "LAK", "starting_structure": "a measured one from the Crystallography Open Database"}, "notes_on_the_results": {"notes": ["Stiffness: a strain of about 1% moves atoms by up to 0.24 Å, too far for the stresses to be taken as linear in it, so there are no reliable elastic constants. The crystal is very soft along that motion, or unstable. Atoms of the site O2 move furthest, one of them roughly along a, under the strain ε₃ = −1%, ε₆ = +1.5% (x along a and y in the plane of a and b).", "A linear fit to the stresses all the same gives, in GPa, C₁₁ = 243, C₁₂ = 63.5, C₁₃ = 65.3, C₂₂ = 242, C₂₃ = 80.7, C₃₃ = 307, C₄₄ = 61.4, C₅₅ = 65.5, C₆₆ = −19.5 (atoms relaxed under strains of about 1%, x along a and y in the plane of a and b). By those the crystal would be mechanically unstable. These numbers may be far off, and don't count as results."]}, "run_times": {"this_calculation": ["The learned potential PET-OMat, finite-difference Hessian to precondition DFT's relaxation, 6 runs (38 atoms): 16 to 18 s each on 4 vCPUs (Intel Xeon), summing to 1.7 min.", "VASP, LAK relaxation in a fixed cell for the elastic constants, 6 runs (38 atoms, 64 k-points): from 20 min (4 steps) to 61 min (22 steps) on 16 vCPUs, summing to 3.2 h.", "Together these used 52 vCPU-hours."]}}